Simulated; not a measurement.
{"formula": "RuSn4", "space_group": "I4/mmm", "property": "Mössbauer parameters", "of": {"nucleus": "119Sn"}, "method": {"name": "r²SCAN", "program": "dft", "known_error": "In our tests its isomer shifts missed 27 measured ones by 0.12 mm/s on average, and its splittings were typically a quarter off, and too large for tin(II)."}, "notes": ["The parameters are for atoms at rest. Velocities are for the γ ray of 23.87 keV. The splitting has the sign of eQVzz, for the excited level's tabulated quadrupole moment Q of −132 mb (Stone, IAEA, INDC(NDS)-0833, 2021).", "The isomer shift is against CaSnO₃ or SnO₂, from the density at the nucleus by a straight line that is fitted to the measured shifts of 27 sites. How well it ranks similar crystals hasn't been tested.", "Spin–orbit coupling is left out, which can move the gradients at and beside Sn. In our tests it moved some heavy elements' by next to nothing, and Bi's in Bi₂Se₃ by over half.", "The remaining notes are on the crystal's structure and ground state.", "r²SCAN puts grey tin, the reference for Sn, about 0.1 eV per atom too far below white tin, the metal (against the real difference in Mehl et al., arXiv:2010.07168). So a metal's formation energy can be about 0.1 eV too high for each Sn atom, as our fit to measured intermetallics also finds, with a wide scatter. That changes its energy above the hull only where elemental Sn is a competing phase."], "structure": {"cell": {"a": 4.448, "c": 12.185}, "sites": [["Ru", "2a", 0, 0, 0], ["Sn", "8g", 0, 0.5, 0.1299]], "relaxed_in": "r²SCAN", "starting_structure": "a calculated one from the Alexandria database"}, "values": {"sites": {"Sn": {"isomer_shift_mm_per_s": 2.03, "quadrupole_splitting_mm_per_s": -1.44, "Vzz_1e21_V_per_m2": 16.8, "asymmetry": 0.47, "Vzz_axis": "at right angles to c"}}}, "ground_state": {"method": "r²SCAN", "program": "dft", "energy_above_hull_meV_per_atom": 81, "magnetic_order": "none"}, "notes_on_the_results": {"notes": ["By Löwdin's projections, Sn's valence shell holds 1.41 s and 2.52 p electrons, of which the p orbital along the axis of Vzz holds 0.77 electrons, and the two across it 0.88 each on average. These counts move charge from anions to cations, so they compare only between sites with like neighbours, and to about 0.03 electron. In our tests an imbalance of under 0.2 electron followed the gradient poorly. In a few test crystals an s electron was worth about +3.6 mm/s of shift, and a p electron −0.4.", "The remaining notes are on the crystal's structure and ground state.", "The crystal's relaxation began in space group Ccce with 10 atoms in the primitive cell, and ended within 0.03 Å of the higher symmetry of space group I4/mmm."]}, "run_times": {"this_property": ["r²SCAN single point with electric field gradients (5 atoms, 3,888 k-points): 17 s on 16 vCPUs (Intel Xeon).", "r²SCAN single point with electric field gradients (5 atoms, 1,600 k-points): 9 s on 4 vCPUs (AMD EPYC).", "r²SCAN single point (5 atoms, 800 k-points): 13 s on 4 vCPUs (AMD EPYC).", "Together these used 6.0 vCPU-minutes."]}}